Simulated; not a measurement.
{"formula": "Al2CO", "space_group": "P-4m2", "property": "large polarons", "method": {"name": "r²SCAN, by Fröhlich's model and Feynman's solution of it, from the band masses, the Born charges and the vibrations at Γ", "program": "dft", "known_error": "In our tests on six simple semiconductors and halides, the electrons' coupling lay within 20% of the value that follows from measurements in five (listed by Devreese, arXiv:cond-mat/0004497) and was half of it in CuCl (whose measured phonon we took from memory), and holes, edges of d or f bands and compounds of Pb, Bi or Po weren't tested."}, "notes": ["Masses are in electron masses, at the polar phonons' energy from each band edge, and α is the Fröhlich coupling. The model leaves out short-range forces, which can trap a carrier whatever its α.", "The remaining notes are on the crystal's structure and ground state.", "The gap in r²SCAN is typically 20 to 30% too narrow, by our tests."], "caution": "Some of these results are doubtful; see the notes after them.", "structure": {"cell": {"a": 3.274, "c": 4.141}, "sites": [["Al", "2g", 0, 0.5, 0.2393], ["C", "1a", 0, 0, 0], ["O", "1c", 0.5, 0.5, 0.5]], "relaxed_in": "r²SCAN", "starting_structure": "a calculated one from the Open Quantum Materials Database"}, "values": {"electron_frohlich_coupling": 0.768, "electron_polaron_binding_meV": 70, "electron_polaron_mass_m_e": 0.34, "hole_frohlich_coupling": 1.36, "hole_polaron_binding_meV": 126, "hole_polaron_mass_m_e": 1.1, "mean_longitudinal_polar_phonon_meV": 90}, "ground_state": {"method": "r²SCAN", "program": "dft", "energy_above_hull_meV_per_atom": 100, "magnetic_order": "none"}, "notes_on_the_results": {"notes": ["ε∞ is 5.02 and ε₀ is 10.8, and 1/ε∞ − 1/ε₀, as a mean over directions, is 0.107. The longitudinal polar modes that screen most lie between 66 and 118 meV.", "Electrons, at Γ: the conductivity mass is 0.29, and α uses ⟨√m⟩² = 0.32. Summed over the polar modes, α is 0.77, and with a mean phonon of 90 meV the length √(ħ/2mω) is 11.4 Å. The polaron is bound by 70.0 meV, and its mass is 0.34. With the band's anisotropy, the coupling is taken to add to the polaron's mass as α = 0.85 would in a round band. By direction and band, the masses run from about 0.16 to 0.51 or more, so one mass stands for them only roughly.", "Holes, at R: the conductivity mass is 0.73, and α uses ⟨√m⟩² = 1.1. Summed over the polar modes, α is 1.36, and with a mean phonon of 91 meV the length √(ħ/2mω) is 6.2 Å. The polaron is bound by 126 meV, and its mass is 1.1. With the band's anisotropy, the coupling is taken to add to the polaron's mass as α = 2.06 would in a round band. By direction and band, the masses run from about 0.29 to 6.9 or more, so one mass stands for them only roughly.", "With so narrow a calculated gap, ε∞ and a light band's mass can be far off, and the polarons' values with them.", "The remaining notes are on the crystal's structure and ground state.", "Another structure of this formula, one from the Materials Project in space group Pna2_1, lies 19 meV per atom below the crystal."]}, "run_times": {"this_property": ["r²SCAN DFPT Γ-point phonons, permittivity and Born charges with their ground state (4 atoms, 320 k-points, further k-points of its own for the field's response): 22 s on 4 vCPUs (Intel Xeon).", "r²SCAN single point with band energies, 2 runs (4 atoms, 192 k-points): 8 s (bands at 49 k-points) and 8 s (bands at 56 k-points) on 4 vCPUs (Intel Xeon).", "Together these used 2.5 vCPU-minutes."]}}